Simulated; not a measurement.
{"formula": "MgO", "space_group": "Fm-3m", "property": "the elastic constants, and the bulk, shear and Young's moduli", "method": {"name": "small strains, starting from the crystal as relaxed in BLYP", "program": "our DFT code", "run_in": "BLYP", "as_run": ["Our DFT code strained the relaxed crystal, in BLYP."], "in_general": "The cell is strained slightly along each independent direction, its atoms are relaxed, and the elastic constants are read from the stresses, in the ground state's own method and magnetic order. The moduli are Hill's means for a dense polycrystal at 0 K. They say how a perfect crystal gives at first, and nothing of when it yields or breaks. Our DFT code, VASP or ABINIT gives the forces and stresses, and our own scripts fit the constants to them. Outside our DFT code they also relax the atoms, and they correct VASP's stress for its cutoff."}, "notes": ["Our DFT code strained the relaxed crystal, in BLYP."], "values": {"bulk_modulus_in_GPa": 146, "shear_modulus_in_GPa": 113, "Young's_modulus_in_GPa": 269}, "structure": {"cell": {"a": 4.274}, "sites": [["Mg", "4a", 0, 0, 0], ["O", "4b", 0.5, 0.5, 0.5]], "relaxed_in": "BLYP", "starting_structure": "a measured one from the Crystallography Open Database"}, "notes_on_the_results": {"notes": ["Elastic constants in GPa (atoms relaxed under strains of about 1%): C₁₁ = 251, C₁₂ = 93.3, C₄₄ = 144.", "A polycrystal, by Hill's mean: bulk modulus 146 GPa, shear modulus 113 GPa, Young's modulus 269 GPa, Poisson's ratio 0.19."]}, "run_times": {"this_calculation": ["Our DFT code, BLYP relaxation in a fixed cell for the elastic constants, 2 runs (2 atoms, 10×10×10 k-mesh, 1 step): 1 to 4 s each on 4 vCPUs (Intel Xeon)."]}}